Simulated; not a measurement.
{"formula": "YTi4Co5", "space_group": "P4/mmm", "property": "electric field gradients and quadrupole couplings", "method": {"name": "r²SCAN", "program": "dft", "known_error": "In our tests on 74 crystals, none a known magnet or with a U, 83 quadrupole couplings lay typically 10% from the measured ones, but small ones can be far off, and in four salts with nearly degenerate d orbitals Fe's Mössbauer splittings were mostly 1.6 to 3 times too large."}, "notes": ["The gradients are for atoms at rest. Vzz is the tensor's principal value of largest size. A coupling is the size of eQVzz/h, for the isotope's tabulated quadrupole moment Q (Stone, IAEA, INDC(NDS)-0833, 2021). A site's number counts its element's sites in the structure's order.", "The gradients are those of the magnetic state, whose order, uneven filling of the orbitals or slight distortion can give a site a gradient or an asymmetry that the structure's symmetry forbids. Where it makes a site's atoms differ, the largest is given. An NQR line leaves out the hyperfine field of that order, which would split it.", "The remaining notes are on the crystal's structure and ground state.", "r²SCAN puts the magnetic metals Cr, Fe and Co too low in energy beside many of their compounds, so one that has been made can seem unstable, most of all where that element is among its competing phases.", "r²SCAN can give a metal moments that are too large, or that the real one lacks, and can choose the wrong order."], "caution": "Some of these results are doubtful; see the notes after them.", "structure": {"cell": {"a": 3.045, "c": 15.517}, "sites": [["Y", "1a", 0, 0, 0], ["Ti", "2g", 0, 0, 0.2125], ["Ti", "2g", 0, 0, 0.4046], ["Co", "1d", 0.5, 0.5, 0.5], ["Co", "2h", 0.5, 0.5, 0.1283], ["Co", "2h", 0.5, 0.5, 0.3112]], "relaxed_in": "r²SCAN", "starting_structure": "a calculated one from the Alexandria database"}, "values": {"sites": {"Y": {"Vzz_1e21_V_per_m2": -10.8, "asymmetry": 0.0}, "Ti1": {"Vzz_1e21_V_per_m2": 0.88, "asymmetry": 0.0, "isotope": "49Ti", "quadrupole_coupling_size_MHz": 5.23, "highest_NQR_line_MHz": 1.12}, "Ti2": {"Vzz_1e21_V_per_m2": 0.16, "asymmetry": 0.0, "isotope": "49Ti", "quadrupole_coupling_size_MHz": 0.956, "highest_NQR_line_MHz": 0.205}, "Co1": {"Vzz_1e21_V_per_m2": -1.05, "asymmetry": 0.0, "Vzz_axis": "along c", "isotope": "59Co", "quadrupole_coupling_size_MHz": 10.6, "highest_NQR_line_MHz": 2.27}, "Co2": {"Vzz_1e21_V_per_m2": 0.87, "asymmetry": 0.0, "Vzz_axis": "along c", "isotope": "59Co", "quadrupole_coupling_size_MHz": 8.86, "highest_NQR_line_MHz": 1.9}, "Co3": {"Vzz_1e21_V_per_m2": -1.93, "asymmetry": 0.0, "Vzz_axis": "along c (towards a neighbouring Co)", "isotope": "59Co", "quadrupole_coupling_size_MHz": 19.6, "highest_NQR_line_MHz": 4.2}}}, "ground_state": {"method": "r²SCAN", "program": "dft", "energy_above_hull_meV_per_atom": 32, "magnetic_order": "ferromagnetic", "kind_of_order_is_decided_in_this_method": false}, "notes_on_the_results": {"notes": ["By Löwdin's projections, Co1's d orbitals hold 7.77 electrons, and dxy + dx²−y² − (dxz + dyz)/2 − dz² is −0.01, with z along the axis of Vzz; Co2's d orbitals hold 7.82 electrons, and dxy + dx²−y² − (dxz + dyz)/2 − dz² is +0.03, with z along the axis of Vzz; Co3's d orbitals hold 7.79 electrons, and dxy + dx²−y² − (dxz + dyz)/2 − dz² is −0.01, with z along the axis of Vzz. These counts move charge from anions to cations, so they compare only between sites with like neighbours, and to about 0.03 electron. A positive imbalance makes Vzz more positive, but uneven p orbitals, which aren't counted, often outweigh it.", "At Y, Ti1 and Ti2, a coarser mesh of k-points may change the gradient by up to a quarter, or by 0.04 × 10²¹ V/m² where it is small.", "The remaining notes are on the crystal's structure and ground state.", "The magnetic order is undecided, since the lowest states are too close to rank with confidence."]}, "run_times": {"this_property": ["r²SCAN single point with electric field gradients, 2 runs (10 atoms, spin-polarised): 50 s (1,350 k-points) and 81 s (2,888 k-points) on 16 vCPUs (AMD EPYC).", "r²SCAN single point (10 atoms, 676 k-points, spin-polarised): 34 s on 16 vCPUs (AMD EPYC).", "Together these used 44 vCPU-minutes."]}}